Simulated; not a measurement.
{"formula": "KEuPO4", "space_group": "Pnma", "property": "lattice thermal conductivity", "of": {"temperature_K": 300}, "method": {"name": "harmonic phonons by finite displacements in r²SCAN", "program": "Our DFT code for the forces and phonopy 4.13 for the interpolation, with our own scripts for the force constants and sums", "known_error": "In our tests of r²SCAN, 11 of 136 crystals with a measured structure had an imaginary mode, and in 7 crystals whose lowest mode was at 20i to 73i cm⁻¹, VASP's lay within 9 cm⁻¹ of it."}, "notes": ["The remaining notes are on the crystal's structure and ground state.", "r²SCAN can make the volume of a compound of divalent Eu 5% too small.", "r²SCAN puts europium's filled 4f states too high, so the real gap may be much wider than r²SCAN's.", "r²SCAN can choose the wrong magnetic order, or give one to a crystal that really has none."], "caution": "Some of these results are doubtful; see the notes after them.", "values": {"conductivity_W_per_m_K": null}, "structure": {"cell": {"a": 7.335, "b": 5.539, "c": 9.638}, "sites": [["K", "4c", 0.1564, 0.25, 0.0845], ["Eu", "4c", -0.0024, 0.25, 0.6954], ["P", "4c", 0.2274, 0.25, 0.4167], ["O", "4c", 0.0175, 0.25, 0.4236], ["O", "4c", 0.306, 0.25, 0.5661], ["O", "8d", 0.2078, 0.5212, 0.8393]], "relaxed_in": "r²SCAN", "starting_structure": "a calculated one from the Materials Project"}, "ground_state": {"method": "r²SCAN", "program": "our DFT code", "energy_above_hull_meV_per_atom": 0, "magnetic_order": "ferromagnetic", "kind_of_order_is_decided_in_this_method": false}, "notes_on_the_results": {"notes": ["No conductivity was calculated, since the Boltzmann equation needs every phonon to be real.", "There are imaginary modes at 2 of the 8 wavevectors that were calculated. The lowest calculated mode is 49i cm⁻¹ at Γ. It has 57% of its kinetic energy on O and 34% on Eu, and moves the atoms mostly along b. O moves furthest. So the crystal would distort at 0 K, unless zero-point motion prevents it. Heat can make such a structure stable, which harmonic phonons can't show.", "The remaining notes are on the crystal's structure and ground state.", "Going by its formulas, the lowest mixture of competing phases holds more trivalent Eu than the crystal does. r²SCAN binds that ion too weakly, and so puts the crystal too low against that mixture.", "The magnetic order is undecided, since the lowest states are too close to rank with confidence.", "The gap depends on the order: in r²SCAN and on the same k-points, another state, with opposed spins and no net moment, has a gap that is 0.17 eV wider."]}, "run_times": {"this_property": ["Our DFT code, r²SCAN single point, 110 runs (spin-polarised): from 34 s (28 atoms, 96 k-points) to 3.3 min (56 atoms, 48 k-points) on 16 vCPUs, summing to 3.7 h.", "Our DFT code, PBEsol+U single point (28 atoms, 24 k-points, spin-polarised): 26 s on 4 vCPUs (Intel Xeon).", "Our DFT code, PBEsol+U single point (28 atoms, 96 k-points, spin-polarised): 15 s on 16 vCPUs (AMD EPYC).", "Our DFT code, PBEsol+U relaxation (28 atoms, 24 k-points, spin-polarised, 5 steps): 19 s on 16 vCPUs (AMD EPYC).", "Our DFT code, PBEsol+U single point with band energies, 2 runs (28 atoms, 96 k-points, spin-polarised): 15 s (bands at 8 k-points) and 32 s (bands at 54 k-points) on 16 vCPUs (AMD EPYC).", "Our DFT code, PBEsol+U DFPT permittivity and Born charges with their ground state (28 atoms, 24 k-points, further k-points of its own for the field's response, spin-polarised): 54 s on 16 vCPUs (AMD EPYC).", "phonopy, phonon spectrum and thermal properties from given force constants (28 atoms): 6 s on 4 vCPUs (AMD EPYC).", "phonopy, phonon density of states from given force constants (28 atoms): 3 s on 4 vCPUs (AMD EPYC).", "Together these used 60 vCPU-hours."]}}